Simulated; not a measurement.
{"formula": "La4Co3", "space_group": "R-3m", "property": "magnetic ground state among collinear orders", "method": {"name": "r²SCAN", "program": "dft", "known_error": "On metals of V to Ni other than oxides and halides in our tests, it told rightly whether a magnet has a net moment or is an antiferromagnet in 82 of 96, made strong magnets' net moments 14% too large on average, and gave moments to 13 of 22 that have no magnetic order. Its competing phases and elements may have used any of our builds. Put on one zero, their energies agreed within 0.13 meV per atom in nine of ten, but about one magnetic run in fifty ended in another state."}, "notes": ["The moments are spins alone, and a site's is that within a sphere whose radius is about 0.4 of its atom's shortest bond.", "A label such as Co1 counts that element's sites, in the structure's order.", "r²SCAN puts the magnetic metals Cr, Fe and Co too low in energy beside many of their compounds, so one that has been made can seem unstable, most of all where that element is among its competing phases.", "Plain r²SCAN's moments in the antiferromagnetic metals that we tested were about right where the measured ones are large, but 1 to 2 μB too high where those are about 2 μB or less. Plain r²SCAN also gives moments, small or large, to many metals that have no magnetic order."], "caution": "Some of these results are doubtful; see the notes after them.", "values": {"magnetic_order": "antiferromagnetic", "kind_of_order_is_decided_in_this_method": true, "net_moment_μB_per_formula_unit": 0.0, "site_moments_μB": {"Co1": [1.49, -1.49], "Co2": [1.31, -1.31]}, "list_of_orders": [{"order": "the ground state's order (spins opposed in 1/3 of the Co1–Co2 pairs at 3.48 Å and 2/3 of the Co2–Co2 pairs at 5.13 Å)", "energy_meV_per_magnetic_atom": -16.8}, {"order": "spins opposed in none of the Co1–Co2 pairs at 3.48 Å and all of the Co2–Co2 pairs at 5.13 Å", "energy_meV_per_magnetic_atom": -9.6}, {"order": "parallel spins on Co1 and Co2", "energy_meV_per_magnetic_atom": 0}, {"order": "spins opposed in all of the Co1–Co2 pairs at 3.48 Å and all of the Co2–Co2 pairs at 5.13 Å", "energy_meV_per_magnetic_atom": 146}]}, "structure": {"cell": {"a": 5.005, "c": 24.282}, "sites": [["La", "6c", 0, 0, 0.1254], ["La", "6c", 0, 0, 0.3764], ["Co", "3a", 0, 0, 0], ["Co", "6c", 0, 0, 0.2514]], "relaxed_in": "r²SCAN", "starting_structure": "a guess, made by putting other elements into a known structure and scaling its cell"}, "ground_state": {"method": "r²SCAN", "program": "dft", "energy_above_hull_meV_per_atom": 145}, "notes_on_the_results": {"notes": ["By their coarse meshes of k-points, the list's energies can be several meV off.", "Spins are opposed in 1/3 of the Co1–Co2 pairs at 3.51 Å and in 2/3 of the Co2–Co2 pairs at 4.92 Å.", "This is the lowest state found from 12 collinear starts. The list's distances and energies, per Co, are from rougher runs with fewer k-points, on the structure relaxed from parallel spins. With the two compared states relaxed and with the full k-points, this state lies 23 meV per Co below the state whose large Co spins are parallel. The list leaves out further states, from +1.3 up.", "In its magnetic order, a distortion strains the crystal by up to 0.7%, which is averaged out in the structure that is given."]}}